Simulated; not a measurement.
{"series": "direct exchange between the top two layers, as the strain changes (dopant: P; crystal: Si; face: (001)-2×1; cover: none)", "what_changes": "the strain", "about": "These values are gathered from the members' own records, and the series may have further members that aren't given here. A pair of members is compared in the methods that have both. The methods disagree on it if two put it in opposite orders, each by more than any stated margin, and it's otherwise too close to tell if one is within that margin. Signs are counted likewise. A percentage is null where the mean size is within the margin. Agreement between methods doesn't show that they're right.", "quantities": [{"quantity": "the barrier from the lowest earlier minimum on the surface to the saddle, in eV", "methods_and_checks": ["Plane-wave PAW DFT on slabs in the DFT code, with no zero-point terms. A learned potential proposed the structures, r²SCAN+rVV10 converged them, and any other method is a single point on those. This sort of step hasn't been checked against measurements. Where 17 of our saddles' energies from the gas were set against experiments, mostly for small molecules on silicon and metals, r²SCAN+rVV10 was off by 0.38 eV on average (70% of their mean size), and too low in 16. On the same structures the error was 0.30 eV (55%) in rev-vdW-DF2, 0.28 eV (51%) in RPBE. RPBE has no dispersion term, so can put a state that dispersion binds, as it does a large adsorbed molecule, far too high. The methods' agreement is therefore also counted without it."], "members": [{"member": "strained by −3.0% in its plane", "note": "Its own record lists a doubt. ", "r²SCAN+rVV10": 1.28, "HSE06-D3(BJ)": 1.48, "rev-vdW-DF2": 1.1, "RPBE": 1.07}, {"member": "strained by −1.5% in its plane", "note": "Its own record lists a doubt. The program warned of one of its states in HSE06-D3(BJ).", "r²SCAN+rVV10": 1.31, "HSE06-D3(BJ)": 1.45, "rev-vdW-DF2": 1.24, "RPBE": 1.23}, {"member": "none", "note": "Its own record lists a doubt. In one of its states a bare dimer is flat, and the methods disagree on what that costs. The program warned of one of its states in HSE06-D3(BJ).", "r²SCAN+rVV10": 1.43, "HSE06-D3(BJ)": 1.57, "rev-vdW-DF2": 1.32, "RPBE": 1.29}, {"member": "strained by +1.5% in its plane", "note": "Its own record lists a doubt. In one of its states a bare dimer is flat, and the methods disagree on what that costs. The program warned of one of its states in HSE06-D3(BJ).", "r²SCAN+rVV10": 1.47, "HSE06-D3(BJ)": 1.63, "rev-vdW-DF2": 1.41, "RPBE": 1.35}, {"member": "strained by +3.0% in its plane", "note": "Its own record lists a doubt. In one of its states a bare dimer is flat, and the methods disagree on what that costs. The program warned of one of its states in HSE06-D3(BJ).", "r²SCAN+rVV10": 1.21, "HSE06-D3(BJ)": 1.34, "rev-vdW-DF2": 1.24, "RPBE": 1.28}], "agreement": {"margin": 0.03, "all methods but RPBE": {"on_each_member's_sign": {"agree": 5, "disagree": 0}, "on_each_pair's_order": {"agree": 7, "disagree": 1, "too_close_to_tell": 2}}, "all methods": {"on_each_member's_sign": {"agree": 5, "disagree": 0}, "on_each_pair's_order": {"agree": 6, "disagree": 2, "too_close_to_tell": 2}}, "HSE06-D3(BJ) against r²SCAN+rVV10": {"on_each_member's_sign": {"agree": 5, "disagree": 0}, "on_each_pair's_order": {"agree": 9, "disagree": 0, "too_close_to_tell": 1}, "mean_difference": 0.154, "mean_absolute_difference_as_percent_of_the_mean_size": 11.5, "mean_absolute_difference_in_changes_between_members_as_percent_of_their_mean_size": 23.9}, "rev-vdW-DF2 against r²SCAN+rVV10": {"on_each_member's_sign": {"agree": 5, "disagree": 0}, "on_each_pair's_order": {"agree": 7, "disagree": 1, "too_close_to_tell": 2}, "mean_difference": -0.078, "mean_absolute_difference_as_percent_of_the_mean_size": 6.7, "mean_absolute_difference_in_changes_between_members_as_percent_of_their_mean_size": 70.1}, "RPBE against r²SCAN+rVV10": {"on_each_member's_sign": {"agree": 5, "disagree": 0}, "on_each_pair's_order": {"agree": 6, "disagree": 2, "too_close_to_tell": 2}, "mean_difference": -0.096, "mean_absolute_difference_as_percent_of_the_mean_size": 9.3, "mean_absolute_difference_in_changes_between_members_as_percent_of_their_mean_size": 92.5}}}, {"quantity": "the largest rise on the whole way from the reactants to the products, any desorption included, in eV", "methods_and_checks": ["Plane-wave PAW DFT on slabs in the DFT code, with no zero-point terms. A learned potential proposed the structures, r²SCAN+rVV10 converged them, and any other method is a single point on those. This sort of step hasn't been checked against measurements. Where 17 of our saddles' energies from the gas were set against experiments, mostly for small molecules on silicon and metals, r²SCAN+rVV10 was off by 0.38 eV on average (70% of their mean size), and too low in 16. On the same structures the error was 0.30 eV (55%) in rev-vdW-DF2, 0.28 eV (51%) in RPBE. RPBE has no dispersion term, so can put a state that dispersion binds, as it does a large adsorbed molecule, far too high. The methods' agreement is therefore also counted without it."], "members": [{"member": "strained by −3.0% in its plane", "note": "Its own record lists a doubt. ", "r²SCAN+rVV10": 1.28, "HSE06-D3(BJ)": 1.48, "rev-vdW-DF2": 1.1, "RPBE": 1.07}, {"member": "strained by −1.5% in its plane", "note": "Its own record lists a doubt. The program warned of one of its states in HSE06-D3(BJ).", "r²SCAN+rVV10": 1.31, "HSE06-D3(BJ)": 1.45, "rev-vdW-DF2": 1.24, "RPBE": 1.23}, {"member": "none", "note": "Its own record lists a doubt. In one of its states a bare dimer is flat, and the methods disagree on what that costs. The program warned of one of its states in HSE06-D3(BJ).", "r²SCAN+rVV10": 1.43, "HSE06-D3(BJ)": 1.57, "rev-vdW-DF2": 1.32, "RPBE": 1.29}, {"member": "strained by +1.5% in its plane", "note": "Its own record lists a doubt. In one of its states a bare dimer is flat, and the methods disagree on what that costs. The program warned of one of its states in HSE06-D3(BJ).", "r²SCAN+rVV10": 1.47, "HSE06-D3(BJ)": 1.63, "rev-vdW-DF2": 1.41, "RPBE": 1.35}, {"member": "strained by +3.0% in its plane", "note": "Its own record lists a doubt. In one of its states a bare dimer is flat, and the methods disagree on what that costs. The program warned of one of its states in HSE06-D3(BJ).", "r²SCAN+rVV10": 1.21, "HSE06-D3(BJ)": 1.34, "rev-vdW-DF2": 1.24, "RPBE": 1.28}], "agreement": {"margin": 0.03, "all methods but RPBE": {"on_each_member's_sign": {"agree": 5, "disagree": 0}, "on_each_pair's_order": {"agree": 7, "disagree": 1, "too_close_to_tell": 2}}, "all methods": {"on_each_member's_sign": {"agree": 5, "disagree": 0}, "on_each_pair's_order": {"agree": 6, "disagree": 2, "too_close_to_tell": 2}}, "HSE06-D3(BJ) against r²SCAN+rVV10": {"on_each_member's_sign": {"agree": 5, "disagree": 0}, "on_each_pair's_order": {"agree": 9, "disagree": 0, "too_close_to_tell": 1}, "mean_difference": 0.154, "mean_absolute_difference_as_percent_of_the_mean_size": 11.5, "mean_absolute_difference_in_changes_between_members_as_percent_of_their_mean_size": 23.9}, "rev-vdW-DF2 against r²SCAN+rVV10": {"on_each_member's_sign": {"agree": 5, "disagree": 0}, "on_each_pair's_order": {"agree": 7, "disagree": 1, "too_close_to_tell": 2}, "mean_difference": -0.078, "mean_absolute_difference_as_percent_of_the_mean_size": 6.7, "mean_absolute_difference_in_changes_between_members_as_percent_of_their_mean_size": 70.1}, "RPBE against r²SCAN+rVV10": {"on_each_member's_sign": {"agree": 5, "disagree": 0}, "on_each_pair's_order": {"agree": 6, "disagree": 2, "too_close_to_tell": 2}, "mean_difference": -0.096, "mean_absolute_difference_as_percent_of_the_mean_size": 9.3, "mean_absolute_difference_in_changes_between_members_as_percent_of_their_mean_size": 92.5}}}, {"quantity": "the reaction energy, in eV", "methods_and_checks": ["Plane-wave PAW DFT on slabs in the DFT code, with no zero-point terms. A learned potential proposed the structures, r²SCAN+rVV10 converged them, and any other method is a single point on those. This sort of step hasn't been checked against measurements. Where 17 of our saddles' energies from the gas were set against experiments, mostly for small molecules on silicon and metals, r²SCAN+rVV10 was off by 0.38 eV on average (70% of their mean size), and too low in 16. On the same structures the error was 0.30 eV (55%) in rev-vdW-DF2, 0.28 eV (51%) in RPBE. RPBE has no dispersion term, so can put a state that dispersion binds, as it does a large adsorbed molecule, far too high. The methods' agreement is therefore also counted without it."], "members": [{"member": "strained by −3.0% in its plane", "note": "Its own record lists a doubt.", "r²SCAN+rVV10": -0.75, "HSE06-D3(BJ)": -0.71, "rev-vdW-DF2": -0.63, "RPBE": -0.65}, {"member": "strained by −1.5% in its plane", "note": "Its own record lists a doubt. The program warned of one of its states in HSE06-D3(BJ).", "r²SCAN+rVV10": -0.8, "HSE06-D3(BJ)": -0.77, "rev-vdW-DF2": -0.62, "RPBE": -0.67}, {"member": "none", "note": "Its own record lists a doubt. In one of its states a bare dimer is flat, and the methods disagree on what that costs. The program warned of one of its states in HSE06-D3(BJ).", "r²SCAN+rVV10": -0.77, "HSE06-D3(BJ)": -0.73, "rev-vdW-DF2": -0.59, "RPBE": -0.64}, {"member": "strained by +1.5% in its plane", "note": "Its own record lists a doubt. In one of its states a bare dimer is flat, and the methods disagree on what that costs. The program warned of one of its states in HSE06-D3(BJ).", "r²SCAN+rVV10": -0.75, "HSE06-D3(BJ)": -0.7, "rev-vdW-DF2": -0.57, "RPBE": -0.6}, {"member": "strained by +3.0% in its plane", "note": "Its own record lists a doubt. In one of its states a bare dimer is flat, and the methods disagree on what that costs. The program warned of one of its states in HSE06-D3(BJ) and RPBE.", "r²SCAN+rVV10": -0.74, "HSE06-D3(BJ)": -0.66, "rev-vdW-DF2": -0.46, "RPBE": -0.46}], "agreement": {"margin": 0.03, "all methods but RPBE": {"on_each_member's_sign": {"agree": 5, "disagree": 0}, "on_each_pair's_order": {"agree": 2, "disagree": 0, "too_close_to_tell": 8}}, "all methods": {"on_each_member's_sign": {"agree": 5, "disagree": 0}, "on_each_pair's_order": {"agree": 2, "disagree": 0, "too_close_to_tell": 8}}, "HSE06-D3(BJ) against r²SCAN+rVV10": {"on_each_member's_sign": {"agree": 5, "disagree": 0}, "on_each_pair's_order": {"agree": 3, "disagree": 0, "too_close_to_tell": 7}, "mean_difference": 0.048, "mean_absolute_difference_as_percent_of_the_mean_size": 6.3, "mean_absolute_difference_in_changes_between_members_as_percent_of_their_mean_size": null}, "rev-vdW-DF2 against r²SCAN+rVV10": {"on_each_member's_sign": {"agree": 5, "disagree": 0}, "on_each_pair's_order": {"agree": 2, "disagree": 0, "too_close_to_tell": 8}, "mean_difference": 0.188, "mean_absolute_difference_as_percent_of_the_mean_size": 24.7, "mean_absolute_difference_in_changes_between_members_as_percent_of_their_mean_size": null}, "RPBE against r²SCAN+rVV10": {"on_each_member's_sign": {"agree": 5, "disagree": 0}, "on_each_pair's_order": {"agree": 2, "disagree": 0, "too_close_to_tell": 8}, "mean_difference": 0.158, "mean_absolute_difference_as_percent_of_the_mean_size": 20.7, "mean_absolute_difference_in_changes_between_members_as_percent_of_their_mean_size": null}}}]}